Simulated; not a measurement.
{"formula": "BiSbTe3", "space_group": "P2/m", "property": "pair of antisites", "of": {"defect": "Bi and Sb on each other's sites", "charge": 0}, "method": {"name": "r²SCAN+rVV10 supercell, relaxed in a fixed cell", "program": "dft", "known_error": "It wasn't checked against measurement; in seven tests a larger cell changed it by up to 0.34 eV, and may change it by more where the two atoms aren't neighbours or leave their sites."}, "notes": ["Two nearby atoms of unlike elements, from among Bi, Sb and Te, were exchanged in a supercell of 60 atoms that repeats every 11.6 Å, and all atoms were relaxed in the fixed cell.", "Only the neutral defect was calculated, though in a crystal with a gap a charged one may cost less.", "An element's sites are numbered in the order in which the structure lists them.", "The values leave out spin–orbit coupling.", "The remaining notes are on the crystal's structure and ground state.", "The ground state's two gaps alone don't show whether spin–orbit coupling has inverted the bands.", "Without spin–orbit coupling, the gap in r²SCAN+rVV10 of a compound of Pb, Bi or Po can be far wider than the real one, as it is in PbTe and Bi₂Te₃.", "With spin–orbit coupling a gap in r²SCAN+rVV10 is usually too narrow, unless the bands are inverted, so it needn't be nearer the real one than the gap without."], "caution": "Some of these results are doubtful; see the notes after them.", "structure": {"cell": {"a": 7.521, "b": 4.338, "c": 10.715, "beta": 103.49}, "sites": [["Bi", "2m", 0.3964, 0, 0.1946], ["Sb", "2n", 0.1015, 0.5, 0.8087], ["Te", "1a", 0, 0, 0], ["Te", "1e", 0.5, 0.5, 0], ["Te", "2m", 0.207, 0, 0.6467], ["Te", "2n", 0.2762, 0.5, 0.3593]], "relaxed_in": "r²SCAN+rVV10", "starting_structure": "an ordered model of a disordered alloy, made by putting other elements into a structure from the Materials Project or the Crystallography Open Database and relaxing it with the learned potential PET-OMat"}, "values": {"energy_to_exchange_two_nearby_atoms_eV": -0.01}, "ground_state": {"method": "r²SCAN+rVV10", "program": "dft", "energy_above_hull_meV_per_atom": 0, "magnetic_order": "none"}, "notes_on_the_results": {"notes": ["The cheapest pair is Bi–Sb (4.36 Å), whose exchange takes −0.01 eV. Since that is below zero, the crystal is lower with some atoms exchanged than in this order.", "The mean distance to the atoms that were nearest to each site goes from 3.14 to 3.10 Å with Sb on Bi's site (6 Te, which end at 2.96 to 3.24 Å) and from 3.10 to 3.15 Å with Bi on Sb's site (6 Te).", "The crystal's gap in r²SCAN+rVV10 is 0.47 eV, and the swap leaves no level deep in it, and no free electrons or holes.", "A learned potential (PET-OMat) gave DFT its first guesses, and found no other low minimum by pushing the atoms around this pair, leaving aside any in which it goes back. Also relaxed: Bi–Sb (4.32 Å), at the same energy; Bi–Sb (4.74 Å), 0.01 eV higher. Further pairs were relaxed only with that potential, which puts Sb–Te3 (3.00 Å), Sb–Te4 (2.99 Å), Bi–Te3 (3.07 Å) and 5 more higher, though it can misrank them."]}, "run_times": {"this_property": ["The learned potential PET-OMat, relaxations of a supercell with an antisite pair (60 atoms, 11 defect positions): 23 s on 16 vCPUs (Intel Xeon).", "r²SCAN+rVV10 relaxation in a fixed cell, 4 runs (60 atoms, 6 k-points): from 54 s (4 steps) to 64 s (6 steps) on 16 vCPUs (AMD EPYC), summing to 4.1 min.", "r²SCAN+rVV10 single point, 10 runs: from 11 s (10 atoms, 144 k-points) to 2.0 min (60 atoms, 24 k-points) on 16 vCPUs (AMD EPYC), summing to 14 min.", "r²SCAN+rVV10 single point (10 atoms, 36 k-points): 7 s on 4 vCPUs (AMD EPYC).", "Together these used 4.8 vCPU-hours.", "Its runs, timed or not, include those on the perfect crystal."]}}